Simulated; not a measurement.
{"formula": "NbNiCuIn", "space_group": "F-43m", "property": "Bader charges", "method": {"name": "r²SCAN, with Bader's analysis of the density", "program": "our DFT code", "known_error": "In our tests on over 100 crystals, our DFT code's and VASP's mean charges of an element differed by 0.01 e in the median, and by about 0.3 e at most, in perchlorates, where our DFT code's match a calculation with all the electrons."}, "notes": ["A Bader charge is not an oxidation state: in a salt it's usually smaller, and in an alloy it also counts how the atoms share the space.", "Our own script averages the atoms' charges, and gives any maximum of the density on a bond between two like atoms of a non-metal or metalloid to those atoms.", "Electrons between the atoms, as in an electride, count as an atom's unless the density has a maximum there."], "structure": {"cell": {"a": 6.195}, "sites": [["Nb", "4a", 0, 0, 0], ["Ni", "4c", 0.25, 0.25, 0.25], ["Cu", "4d", 0.75, 0.75, 0.75], ["In", "4b", 0.5, 0.5, 0.5]], "relaxed_in": "r²SCAN", "starting_structure": "a calculated one from the Open Quantum Materials Database"}, "values": {"mean_charges_e": {"Nb": 1.03, "Ni": -0.68, "Cu": -0.47, "In": 0.12}, "mean_basin_volumes_Å3": {"Nb": 14.8, "Ni": 14.3, "Cu": 13.6, "In": 16.7}}, "ground_state": {"method": "r²SCAN", "program": "our DFT code", "energy_above_hull_meV_per_atom": 92, "magnetic_order": "none"}, "run_times": {"this_property": ["Our DFT code, r²SCAN single point with Bader charges (4 atoms, 15×15×15 k-mesh): 27 s on 4 vCPUs (Intel Xeon)."]}}